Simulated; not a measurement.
{"formula": "C26H30Cl2F2N4O2Pd", "space_group": "P-1", "property": "effective masses", "method": {"name": "r²SCAN+rVV10 without spin–orbit coupling or phonons, as the bare bands' conductivity masses, averaged over each edge's carriers at 300 K", "program": "The DFT code and BoltzTraP2 26.3.1"}, "notes": ["A carrier's mass is the harmonic mean over directions.", "The distance to the next band is the least at one k-point, among the states within 0.1 eV of the edge.", "A density-of-states mass gives the effective density of states at 300 K, and can lie under the conductivity mass where a band isn't parabolic.", "Values are capped at 50 mₑ. A heavier mass is only rough, and the interpolation's noise can make it far too light.", "Coordinates of k are in the reciprocal axes of the conventional cell.", "The remaining notes are on the crystal's structure and ground state.", "In a crystal of molecules, the gap in r²SCAN+rVV10 was typically 35 to 45% narrower than by G₀W₀ in our tests."], "caution": "Some of these results are doubtful; see the notes after them.", "structure": {"cell": {"a": 7.058, "b": 9.301, "c": 10.74, "alpha": 107.43, "beta": 103.42, "gamma": 102.59}, "sites": [["N", "2i", 0.2221, 0.201, 0.1375], ["N", "2i", 0.2627, 0.1148, 0.32], ["H", "2i", 0.0469, 0.3929, 0.6442], ["H", "2i", 0.0354, 0.4002, 0.0569], ["H", "2i", 0.1119, 0.8174, 0.2825], ["H", "2i", 0.2005, 0.5049, 0.2288], ["H", "2i", 0.1661, 0.2271, 0.8825], ["H", "2i", 0.2374, 0.9135, 0.7792], ["H", "2i", 0.1574, 0.0114, 0.2521], ["H", "2i", 0.2621, 0.5553, 0.0938], ["H", "2i", 0.3894, 0.1323, 0.7055], ["H", "2i", 0.3645, 0.6484, 0.8263], ["H", "2i", 0.4034, 0.375, 0.9329], ["H", "2i", 0.377, 0.6383, 0.5975], ["H", "2i", 0.399, 0.1874, 0.9424], ["H", "2i", 0.4098, 0.4623, 0.7643], ["H", "2i", 0.4428, 0.4648, 0.3965], ["Pd", "1a", 0, 0, 0], ["C", "2i", 0.0459, 0.7234, 0.4306], ["C", "2i", 0.0821, 0.7544, 0.5698], ["C", "2i", 0.1336, 0.8441, 0.3914], ["C", "2i", 0.1947, 0.4565, 0.1214], ["C", "2i", 0.2082, 0.8978, 0.6714], ["C", "2i", 0.252, 0.9935, 0.4902], ["C", "2i", 0.292, 0.0174, 0.6299], ["C", "2i", 0.3188, 0.2234, 0.263], ["C", "2i", 0.3158, 0.3384, 0.1021], ["C", "2i", 0.3212, 0.2776, 0.9558], ["C", "2i", 0.3359, 0.1331, 0.457], ["C", "2i", 0.47, 0.5893, 0.7893], ["C", "2i", 0.4929, 0.374, 0.3339], ["O", "2i", 0.4546, 0.2576, 0.5448], ["Cl", "2i", 0.2411, 0.869, 0.0263], ["F", "2i", -0.0076, 0.6392, 0.6086]], "relaxed_in": "r²SCAN+rVV10", "starting_structure": "a measured one from the Crystallography Open Database"}, "values": {"electron_mass_mₑ": 12, "electron_masses_by_direction_mₑ": {"at 20° from [101]": 6.5, "at 7° from [10−1]": 19, "at 5° from the normal to the ac plane": 29}, "electron_density_of_states_mass_mₑ": 6.8, "effective_density_of_conduction_states_at_300_K_per_cm3": 4.4e+20, "conduction_bottom_at": "Γ", "distance_to_the_next_conduction_band_eV": 0.0, "hole_mass_mₑ": 13, "hole_masses_by_direction_mₑ": {"along a": 4.9, "at 15° from [01−1]": "over 50", "at 14° from [111]": "over 50"}, "hole_density_of_states_mass_mₑ": 9.1, "effective_density_of_valence_states_at_300_K_per_cm3": 6.9e+20, "valence_top_at": "zone-boundary point k = (−0.5, 0.5, 0.5)", "distance_to_the_next_valence_band_eV": 0.06}, "ground_state": {"method": "r²SCAN+rVV10", "program": "dft", "energy_above_hull_meV_per_atom": 197, "magnetic_order": "none"}, "notes_on_the_results": {"notes": ["Holes, whose edge lies at the zone-boundary point k = (−0.5, 0.5, 0.5): 4.86 mₑ along a, 52 at 15° from [01−1] and 120 at 14° from [111], with a harmonic mean of 12.9. Their density-of-states mass, with all bands and valleys, is 9.10 mₑ. At the edge's own wavevector, the next band lies 0.16 eV lower. Among the states within 0.1 eV of the edge, that vertical distance falls to about 0.06 eV.", "HSE06 puts the valence top at zone-boundary point k = (0, 0, 0.5), so the holes' masses may differ from these.", "The remaining notes are on the crystal's structure and ground state.", "Its volume ends 5% smaller than in the measured structure from which it began. The calculation leaves out thermal and zero-point expansion."], "on_the_method": {"known_error": "We have no test on crystals of molecules or on bands as narrow as its electrons' and holes', whose masses depend strongly on the functional, and whose real carriers often hop as small polarons."}}, "run_times": {"this_property": ["r²SCAN+rVV10 single point with band energies, 5 runs (67 atoms, 20 k-points): from 12 s (bands at 32 k-points) to 50 s (bands at 320 k-points) on 16 vCPUs, summing to 3.2 min.", "BoltzTraP2, band interpolation and Boltzmann transport (67 atoms, 6 bands, 287 irreducible k-points): 10 s on 4 vCPUs (AMD EPYC).", "Together these used 51 vCPU-minutes."]}}